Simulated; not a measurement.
{"formula": "La2Cu2O5", "space_group": "Pbam", "property": "core-level shift in X-ray photoemission", "of": {"line": "Cu 2p", "reference": "copper, in space group 225"}, "method": {"name": "r²SCAN without spin–orbit coupling, with a core electron lifted to the lowest empty level on one atom in a supercell of 72 atoms, and the valence electrons relaxed (ΔSCF). Our own script subtracts the reference crystal's result", "program": "VASP 6.6.1, with our DFT code and pydefect 0.10.1 for a charged supercell's images", "known_error": "Our only tests on magnets were ten lines of Fe, Co, Ni, NiO, Co₃Sn₂S₂, CuBi₂O₄ and VN (to which r²SCAN gives moments), of which divalent Cu's lay 1.9 eV below the measured one with the electron lifted as here, and the others from 0.7 below to 0.4 above, while in ionic oxides without moments most lines were about 1 eV too high."}, "notes": ["Counted from the valence band's top, as the known error's measurements of such crystals are too, a shift tells as much of that top as of the atom's charge. Counted from the Fermi level, as most spectra are, the line would lie higher by up to that top's real distance from the conduction band. The top is r²SCAN's, whose error differs between kinds of state, so a small shift between two crystals with unlike tops may be the functional's.", "A positive shift is a higher binding energy than the reference's. The initial-state part is from the level's depth in the ground state, and the screening part is positive where the hole is screened less well than in the reference. Satellites, vibrations and surfaces are left out.", "The reference was calculated at its measured structure.", "The remaining notes are on the crystal's structure and ground state.", "r²SCAN can choose the wrong magnetic order, or give one to a crystal that really has none."], "caution": "Some of these results are doubtful; see the notes after them.", "values": {"binding_energy_from_the_valence_band_top_eV": 931.5, "binding_energy_shift_eV": -1.2, "initial_state_part_eV": -0.22, "screening_part_eV": -0.98, "counted_from": "the valence band's top", "reference_counted_from": "the Fermi level"}, "structure": {"cell": {"a": 5.473, "b": 10.503, "c": 3.883}, "sites": [["La", "4g", 0.193, 0.1382, 0], ["Cu", "4h", 0.2056, 0.3945, 0.5], ["O", "2b", 0, 0, 0.5], ["O", "4g", 0.2139, 0.3964, 0], ["O", "4h", 0.0766, 0.7113, 0.5]], "relaxed_in": "r²SCAN", "starting_structure": "a measured one from the Crystallography Open Database"}, "ground_state": {"method": "r²SCAN", "program": "our DFT code", "energy_above_hull_meV_per_atom": 13, "magnetic_order": "antiferromagnetic"}, "notes_on_the_results": {"notes": ["Divalent Cu's line probably comes out about 2 eV too low, so even the shift's sign may be wrong.", "The spins were started in the crystal's antiferromagnetic order. The reference, copper, is calculated with no moments allowed, so any shift includes what the moments themselves do. The calculated moment on Cu, if it is real, would split the line into a multiplet. That is left out, since the level is averaged over both spins, so a spectrum's tallest peak may lie elsewhere. The hole changes its atom's valence moment from 0.5 to 0.0 μB. A real line then has satellites, and this is the energy of its best screened part.", "In r²SCAN, whose gaps are usually too narrow, the hole pulls an empty level down to the valence band, and electrons fall into it. That makes the energy less sure than usual. With the core electron taken out, the supercell's charge then spreads through that band, and a point charge's correction for its periodic images doesn't apply. So the energy is a neutral supercell's, in which the core electron stays, and which has no such correction. That stands for photoemission with the lowered level filled, since taking an electron from the valence band's top, far from the hole, costs nothing on this scale. If a real hole pulls such a level down too, its line has satellites, and this is the energy of its best screened part.", "The level's depth is from the crystal's own cell, and the screening part from two runs of the supercell with the same settings, with the hole and without. There the hole's atom is a species of its own, and the others may have softer PAW files. The neutral supercell was run beside a charged one, and is taken since its energy is lower than that one's with the correction. Its valence band's top is placed by a further run of the crystal's own cell, with the other atoms' PAW files.", "The remaining notes are on the crystal's structure and ground state.", "Without a U, the gap in r²SCAN of a compound with moments on an open d shell can be several times too narrow."]}, "run_times": {"this_property": ["Our DFT code, PBEsol+U DFPT permittivity and Born charges with their ground state (36 atoms, 80 k-points, 320-point k-mesh for the field's response in a reduced basis, spin-polarised): 21 min on 32 vCPUs (Intel Xeon).", "pydefect, image-charge correction: 1 s on 4 vCPUs (Intel Xeon).", "Its runs, timed or not, include those on its reference."]}}